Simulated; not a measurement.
{"formula": "BaSr2Te3", "space_group": "Immm", "property": "infrared spectrum", "method": {"name": "r²SCAN+rVV10, from the harmonic vibrations at Γ and the Born charges, with the response to a field in r²SCAN", "program": "dft", "known_error": "In our tests of r²SCAN on 200 measured infrared and Raman lines of 41 crystals, half of the frequencies were within 1.6% and nine in ten within 7%, soft ones worst, but no intensity was compared with a measurement."}, "notes": ["By symmetry, the optical modes are 2Ag + 2B2g + 2B3g, seen in Raman spectra alone; and 3B1u + 3B2u + 3B3u, seen in infrared spectra alone.", "Only a few kinds of bond are examined in naming a mode's motion, so it may also stretch others.", "The lines are at their harmonic, transverse frequencies. Stability away from Γ wasn't calculated. Intensities are areas, averaged over directions and for a mole of the formula as it's written. A relative one has the largest as 100, and is null where symmetry forbids the line. Brackets give the direction of the field that is absorbed. Only the main shares of the kinetic energy are given.", "The values leave out spin–orbit coupling.", "The remaining notes are on the crystal's structure and ground state.", "The gap in r²SCAN+rVV10 is typically 20 to 30% too narrow, by our tests.", "With spin–orbit coupling a gap in r²SCAN+rVV10 is usually too narrow, so it needn't be nearer the real one than the gap without."], "caution": "Some of these results are doubtful; see the notes after them.", "values": {"infrared_active_lines": 9, "strongest_line_cm-1": 116, "its_intensity_km_per_mol": 294, "total_intensity_km_per_mol": 913, "highest_polar_longitudinal_frequency_cm-1": 160, "lines": [{"frequency_cm-1": 60, "symmetry": "B2u (∥ b)", "relative_intensity": 1, "raman_active": false, "kinetic_energy": "Te 57%, Ba 33%"}, {"frequency_cm-1": 66, "symmetry": "B3g", "relative_intensity": null, "raman_active": true, "kinetic_energy": "Te 60%, Sr 40%"}, {"frequency_cm-1": 66, "symmetry": "B3u (∥ a)", "relative_intensity": 3, "raman_active": false, "kinetic_energy": "Te 56%, Ba 37%"}, {"frequency_cm-1": 75, "symmetry": "B2g", "relative_intensity": null, "raman_active": true, "kinetic_energy": "Te 58%, Sr 42%"}, {"frequency_cm-1": 86, "symmetry": "B1u (∥ c)", "relative_intensity": 9, "raman_active": false, "kinetic_energy": "Te 68%, Ba 31%"}, {"frequency_cm-1": 95, "symmetry": "B3u (∥ a)", "relative_intensity": 0, "raman_active": false, "kinetic_energy": "Te 48%, Ba 38%", "motion": "stretches Ba–Te"}, {"frequency_cm-1": 95, "symmetry": "Ag", "relative_intensity": null, "raman_active": true, "kinetic_energy": "Te 84%, Sr 16%"}, {"frequency_cm-1": 105, "symmetry": "B2u (∥ b)", "relative_intensity": 82, "raman_active": false, "kinetic_energy": "Sr 64%, Te 36%", "motion": "stretches Sr–Te"}, {"frequency_cm-1": 109, "symmetry": "B2g", "relative_intensity": null, "raman_active": true, "kinetic_energy": "Sr 58%, Te 42%", "motion": "stretches Sr–Te"}, {"frequency_cm-1": 110, "symmetry": "B1u (∥ c)", "relative_intensity": 27, "raman_active": false, "kinetic_energy": "Te 53%, Ba 47%", "motion": "stretches Ba–Te"}, {"frequency_cm-1": 110, "symmetry": "B3g", "relative_intensity": null, "raman_active": true, "kinetic_energy": "Sr 60%, Te 40%", "motion": "stretches Sr–Te"}, {"frequency_cm-1": 116, "symmetry": "B3u (∥ a)", "relative_intensity": 100, "raman_active": false, "kinetic_energy": "Sr 54%, Te 41%", "motion": "stretches Sr–Te"}, {"frequency_cm-1": 119, "symmetry": "B1u (∥ c)", "relative_intensity": 67, "raman_active": false, "kinetic_energy": "Sr 73%, Te 25%", "motion": "stretches Sr–Te"}, {"frequency_cm-1": 126, "symmetry": "Ag", "relative_intensity": null, "raman_active": true, "kinetic_energy": "Sr 84%, Te 16%", "motion": "stretches Sr–Te"}, {"frequency_cm-1": 128, "symmetry": "B2u (∥ b)", "relative_intensity": 20, "raman_active": false, "kinetic_energy": "Te 52%, Ba 47%", "motion": "stretches Ba–Te"}]}, "structure": {"cell": {"a": 4.791, "b": 6.804, "c": 14.397}, "sites": [["Ba", "2a", 0, 0, 0], ["Sr", "4i", 0, 0, 0.3342], ["Te", "2d", 0.5, 0, 0.5], ["Te", "4j", 0.5, 0, 0.1739]], "relaxed_in": "r²SCAN+rVV10", "starting_structure": "a calculated one from the Alexandria database"}, "ground_state": {"method": "r²SCAN+rVV10", "program": "dft", "energy_above_hull_meV_per_atom": 12, "magnetic_order": "none"}, "notes_on_the_results": {"notes": ["The second strongest line, at 105 cm⁻¹, is 82% as strong as the strongest, so a small error could make them change places.", "The Born charges, as means over directions and each element's atoms, are 2.52 for Ba, 2.37 for Sr and −2.42 for Te.", "The remaining notes are on the crystal's structure and ground state.", "Another structure of this formula, one from OQMD in space group P-3m1, lies 6 meV per atom below the crystal."]}, "run_times": {"this_property": ["r²SCAN+rVV10 finite-difference Γ-point phonons with their ground state (6 atoms, 64 k-points): 17 s on 16 vCPUs (AMD EPYC).", "r²SCAN DFPT permittivity and Born charges with their ground state (6 atoms, 64 k-points, further k-points of its own for the field's response): 18 s on 16 vCPUs (AMD EPYC).", "Together these used 9.3 vCPU-minutes."]}}